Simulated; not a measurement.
{"formula": "NaSbP2S6", "space_group": "P2_1/c", "property": "Mössbauer parameters", "of": {"nucleus": "121Sb"}, "method": {"name": "r²SCAN", "program": "dft", "known_error": "In our tests its isomer shifts missed 16 measured ones by 0.5 mm/s on average, and its quadrupole couplings missed 83 measured ones of various elements, three of them Sb's, by 10% in the median."}, "notes": ["The parameters are for atoms at rest. Velocities are for the γ ray of 37.13 keV. The coupling is eQVzz, for the ground level's tabulated quadrupole moment Q of −543 mb (Stone, IAEA, INDC(NDS)-0833, 2021).", "The isomer shift is against InSb, from the density at the nucleus by a straight line that is fitted to the measured shifts of 16 sites. In our tests that line put InSb itself at +0.47 mm/s, and not at zero. How well it ranks similar crystals hasn't been tested.", "Spin–orbit coupling is left out, which can move the gradients at and beside Sb. In our tests it moved some heavy elements' by next to nothing, and Bi's in Bi₂Se₃ by over half.", "The remaining notes are on the crystal's structure and ground state.", "The gap in r²SCAN is typically 20 to 30% too narrow, by our tests."], "values": {"sites": {"Sb": {"isomer_shift_mm_per_s": -7.36, "quadrupole_coupling_mm_per_s": 4.93, "Vzz_1e21_V_per_m2": -11.3, "asymmetry": 0.08, "Vzz_axis": "at 39° to its shortest bond (to S)"}}}, "structure": {"cell": {"a": 11.386, "b": 7.312, "c": 11.785, "beta": 109.06}, "sites": [["Na", "4e", 0.0949, 0.1127, 0.3805], ["Sb", "4e", 0.3639, 0.655, 0.6779], ["P", "4e", 0.252, 0.1227, 0.7024], ["P", "4e", 0.2555, 0.5993, 0.3345], ["S", "4e", 0.0776, 0.2108, 0.6334], ["S", "4e", 0.1569, 0.6942, 0.7239], ["S", "4e", 0.1858, 0.502, 0.4562], ["S", "4e", 0.3193, 0.5098, 0.0817], ["S", "4e", 0.3738, 0.192, 0.3043], ["S", "4e", 0.4345, 0.6932, 0.3907]], "relaxed_in": "r²SCAN", "starting_structure": "a calculated one from the Materials Project"}, "ground_state": {"method": "r²SCAN", "program": "dft", "energy_above_hull_meV_per_atom": 0, "magnetic_order": "none"}, "notes_on_the_results": {"notes": ["By Löwdin's projections, Sb's valence shell holds 1.91 s and 2.25 p electrons, of which the p orbital along the axis of Vzz holds 0.80 electrons, and the two across it 0.72 each on average. These counts move charge from anions to cations, so they compare only between sites with like neighbours, and to about 0.03 electron. In our tests an imbalance of under 0.2 electron followed the gradient poorly. In a few test crystals an s electron was worth about −19 mm/s of shift, and a p electron +1."]}, "run_times": {"this_property": ["r²SCAN single point with electric field gradients (40 atoms, 48 k-points): 22 s on 16 vCPUs (AMD EPYC).", "r²SCAN single point (40 atoms, 48 k-points): 27 s on 16 vCPUs (AMD EPYC).", "Together these used 13 vCPU-minutes."]}}